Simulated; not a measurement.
{"formula": "Nb3Sb", "space_group": "Pm-3n", "property": "phonon-limited electrical resistivity", "method": {"name": "Harmonic phonons and their coupling to the electrons by linear response in PBEsol, with spin–orbit coupling, and then the Boltzmann equation, whose result our own script scales to the converged plasma energy", "program": "dft", "known_error": "In our tests on 16 heavy metals it gave 0.6 to 1.3 times the measured resistivities, and typically 0.85 times."}, "notes": ["The mesh of phonons stands for a supercell 16 Å wide. The electrons' smearing of 0.4 eV, with which the phonons were calculated, can hide a weak charge-density wave. For the sums over the Fermi surface, the phonons and their coupling were interpolated onto a much denser mesh.", "The wire is a square one along an edge of the cubic cell, whose walls scatter every electron diffusely. Wires in other directions may differ: in our two tests on cubic metals, they gave up to 7% more in NiAl, and about twice as much in ReO₃.", "In our tests on 19 superconductors, which were without spin–orbit coupling, λ in PBEsol missed the value inferred from experiment by a factor of 1.4 on average.", "It's in PBEsol since we don't run r²SCAN's linear response with spin–orbit coupling."], "caution": "Some of these results are doubtful; see the notes after them.", "values": {"resistivity_300K_microohm_cm": 65, "resistivity_rise_300K_percent_per_K": 0.37, "resistivity_77K_microohm_cm": 8.4, "resistivity_of_8nm_wire_along_best_of_three_axes_300K_microohm_cm": 94, "current_weighted_mean_free_path_300K_nm": 5.7, "drude_lifetime_300K_fs": 14, "electronic_thermal_conductivity_by_wiedemann_franz_300K_W_per_m_K": 11, "plasma_energy_eV": 2.3, "root_mean_square_fermi_speed_1e6_m_per_s": 0.34, "states_of_both_spins_at_fermi_level_per_eV_per_atom": 0.3, "electron_phonon_coupling_lambda": 0.3, "transport_electron_phonon_coupling": 0.3, "phonon_energy_below_which_half_of_the_transport_coupling_lies_meV": 21, "phonon_energy_below_which_half_of_the_resistivity_at_77K_lies_meV": 20}, "measured": ["The measured resistivity is 72 μΩ cm, at 300 K, by a four-probe method, on a single crystal (Webb et al., Physical Review B, 1977).", "A measured resistivity includes scattering by defects, and in a magnet by spins.", "Measured: electron–phonon coupling constant 0.3 (polycrystal, by McMillan's formula, McMillan equation).", "Measured: electron–phonon coupling constant 0.3 (A-15, average over Fermi surface, heat capacity).", "Measured: electron–phonon coupling constant 0.3 (A15).", "Measured: resistivity 70 μΩ cm (single crystal, 295 K, spot-welded leads)."], "structure": {"cell": {"a": 5.281}, "sites": [["Nb", "6c", 0.25, 0, 0.5], ["Sb", "2a", 0, 0, 0]], "relaxed_in": "r²SCAN", "starting_structure": "a measured one from the Crystallography Open Database"}, "ground_state": {"method": "r²SCAN", "program": "dft", "energy_above_hull_meV_per_atom": 0, "magnetic_order": "none"}, "notes_on_the_results": {"notes": ["The values aren't for the structure given, but for the one to which it relaxes again in PBEsol without spin–orbit coupling, where its volume is 2.5% smaller.", "The density of states is averaged over much less than 0.1 eV, and a mean over that range differs from it.", "In μΩ cm, the resistivity is 1207 times the transport coupling, λ_tr, over the square of the plasma energy in eV, times 0.94 for how fully 300 K excites the phonons, and times 1.01 for the rest: the current favours the states that scatter least, and the bands change within kT of the Fermi level. The rise with temperature and the value at 77 K are by Ziman's formula, which at 77 K lay 10 to 80% above the full Boltzmann equation in our tests.", "The mean free path isn't scaled to the converged plasma energy, and its convergence with the mesh for the Fermi surface wasn't checked. With an eighth of the points on the mesh for the Fermi surface, the resistivity comes out 3% lower, and the wire's differs by 2%. The full mesh's density of states is within 3% of the converged one. The phonons' own mesh wasn't refined. The phonons were calculated directly at none of the wavevectors that would double the primitive cell, so an instability there could be missed."]}, "run_times": {"this_property": ["PBEsol single point, 2 runs (8 atoms): 4 s (54 k-points) and 8 s (686 k-points) on 4 vCPUs (Intel Xeon 6975P-C).", "PBEsol relaxation (8 atoms, 256 k-points, 5 steps): 10 s on 4 vCPUs (Intel Xeon Platinum 8488C).", "PBEsol+SOC DFPT electron–phonon coupling with its ground state, Boltzmann resistivity and Eliashberg equations (8 atoms, 6×6×6 k-mesh, 3×3×3 q-mesh, 16×16×16 fine k- and q-mesh): 13 min on 60 vCPUs (Intel Xeon).", "Together these used 14 vCPU-hours."]}}